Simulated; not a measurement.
{"formula": "Hf5Sn2", "space_group": "Cmcm", "property": "relaxed structure and formation energy", "method": {"name": "r²SCAN", "program": "dft", "known_error": "On alloys and other crystals with few anions or none in our tests, it missed measured formation enthalpies by 0.05 eV per atom and volumes by 1.5% on average. Its competing phases and elements may have used any of our builds. Put on one zero, their energies agreed within 0.13 meV per atom in nine of ten, but about one magnetic run in fifty ended in another state."}, "notes": ["A learned potential took the relaxation's first steps, and DFT finished it. No distortion of lower symmetry was looked for, except any that an order of spins or orbitals brings, so the crystal may be unstable against one.", "The values with spin–orbit coupling rest on a further run, with no atom moved. All the others leave it out.", "The hull is built from a list of measured and predicted phases of these elements, in the same method. Most of those were relaxed by a learned potential and then loosely by DFT, which in a few left the potential's cell as it was.", "In our tests the cohesive energies of 22 transition metals missed by 0.4 eV per atom on average, and a compound carries its elements' errors in proportion.", "The states at the Fermi level are averaged over about 0.1 eV.", "A label such as Hf1 counts that element's sites, in the structure's order.", "The formation energy is relative to hcp Hf and grey Sn.", "Our list of phases has no other structure of this formula, so none was compared.", "r²SCAN puts grey tin, the reference for Sn, about 0.1 eV per atom too far below white tin, the metal (against the real difference in Mehl et al., arXiv:2010.07168). So a metal's formation energy can be about 0.1 eV too high for each Sn atom, as our fit to measured intermetallics also finds, with a wide scatter. That changes its energy above the hull only where elemental Sn is a competing phase."], "structure": {"cell": {"a": 4.19, "b": 35.942, "c": 4.166}, "sites": [["Hf", "4c", 0, 0.0309, 0.25], ["Hf", "4c", 0, 0.2498, 0.25], ["Hf", "4c", 0, 0.4673, 0.25], ["Hf", "4c", 0, 0.6088, 0.25], ["Hf", "4c", 0, 0.8239, 0.25], ["Sn", "4c", 0, 0.6894, 0.25], ["Sn", "4c", 0, 0.9054, 0.25]], "relaxed_in": "r²SCAN", "before_relaxation": {"source": "a calculated one from the Alexandria database", "space_group": "Cmcm", "cell": {"a": 4.191, "b": 36.061, "c": 4.19}, "sites": [["Hf", "4c", 0, 0.031, 0.25], ["Hf", "4c", 0, 0.2501, 0.25], ["Hf", "4c", 0, 0.4676, 0.25], ["Hf", "4c", 0, 0.6088, 0.25], ["Hf", "4c", 0, 0.8239, 0.25], ["Sn", "4c", 0, 0.6893, 0.25], ["Sn", "4c", 0, 0.9054, 0.25]]}}, "values": {"formation_energy_eV_per_atom": -0.291, "energy_above_hull_meV_per_atom": 39, "cohesive_energy_eV_per_atom": 5.77, "band_gap_eV": 0.0, "states_at_fermi_level_per_eV_per_atom": 0.55, "unenhanced_sommerfeld_coefficient_mJ_per_K2_per_mol_of_atoms": 1.3, "density_g_per_cm3": 11.96, "volume_Å3_per_atom": 22.41, "magnetic_order": "none", "formation_energy_with_spin_orbit_eV_per_atom": -0.293, "band_gap_with_spin_orbit_eV": 0.0, "states_at_fermi_level_with_spin_orbit_per_eV_per_atom": 0.56, "dimensions_of_bonding": 3, "is_polar": false, "nearest_neighbours_Å": {"Hf–Sn": 2.9, "Hf–Hf": 2.95}, "neighbours": {"Hf1": "10 Hf (8 at 2.96 to 3.10 and 2 at 3.50 Å) and 2 Sn at 3.10 Å [cuboctahedron]", "Hf2": "8 Hf (4 at 2.95, 2 at 3.37 and 2 at 3.39 Å) and 4 Sn at 3.02 Å [cuboctahedron]", "Hf3": "10 Hf at 2.96 to 3.44 Å and 2 Sn at 3.06 Å [cuboctahedron]", "Hf4 and Hf5": "5 Sn at 2.90 to 3.00 Å and 4 Hf at 3.37 to 3.50 Å", "Sn1": "9 Hf (1 at 2.90, 4 at 2.99 and 4 at 3.02 Å)", "Sn2": "9 Hf at 2.93 to 3.10 Å"}, "lowest_mixture_of_other_formulas": [{"formula": "Hf5Sn3", "space_group": "P6_3/mcm", "share_of_atoms": 0.762, "formation_energy_eV_per_atom": -0.433, "structure_is_from": "the Materials Project"}, {"formula": "Hf", "share_of_atoms": 0.238}], "energy_above_that_mixture_meV_per_atom": 39}, "notes_on_the_results": {"notes": ["The relaxed crystal is itself among the listed phases, one from Alexandria.", "No lower state came from starting with parallel or opposed spins."]}, "run_times": {"relaxation_and_ground_state": ["The learned potential PET-MAD, first guess at the structure, which DFT may not use (14 atoms): 10 s on 4 vCPUs (AMD EPYC).", "r²SCAN single point, 13 runs: from 24 s (14 atoms, 160 k-points, light settings) to 4.9 min (28 atoms, 90 k-points, spin-polarised, light settings) on 4 vCPUs, summing to 18 min.", "r²SCAN single point (28 atoms, 98 k-points, spin-polarised, light settings): 5 s on one H100 GPU.", "r²SCAN relaxation (14 atoms, 140 k-points, 6 steps): 52 s on 4 vCPUs (Intel Xeon 6975P-C).", "r²SCAN single point with band energies (14 atoms, 160 k-points, bands at 155 k-points): 95 s on 4 vCPUs (Intel Xeon 6975P-C).", "r²SCAN single point with density of states (14 atoms, 77 k-points, 616-point k-mesh for the density of states): 56 s on 4 vCPUs (Intel Xeon 6975P-C).", "r²SCAN+SOC single point with density of states (14 atoms, 77 k-points, 616-point k-mesh for the density of states): 70 s on 16 vCPUs (AMD EPYC).", "Together these used 1.8 vCPU-hours and 5 s of an H100."]}}